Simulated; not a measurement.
{"compound": "Er(C11H20NO2)3", "formula": "C33H60ErN3O6", "g_per_mol": 762.1, "ligands_with_charges_guessed_from_their_bond_lengths": {"C11H20NO2": "COCCN=C(C)C=C([O-])C(C)(C)C, bound 2 by 1 N and 1 O, 1 by 1 N and 2 O"}, "crystal": "The start is a measured structure (Nikki L. Edleman et al., 2002, doi:10.1021/ic020299h; COD 4318579). As it's used here, it's in P-1 and is made of molecules, with 2 C33H60ErN3O6 in a primitive cell.", "method": "Plane-wave PAW DFT in VASP 6.6.1, at 520 eV, without spin–orbit coupling. rev-vdW-DF2 relaxed the crystal, with its cell and in its starting symmetry unless a mode at Γ proved clearly unstable, and the free molecule. r²SCAN-D4, r²SCAN+rVV10 and, in all but the dearest crystals, PBE0-D4 are single points on those structures. The compound is taken to stay this crystal and to evaporate whole: melting, other crystal forms, the loss of a ligand and decomposition weren't calculated, so a value doesn't show that it can be sublimed. Each molecule is in a cube that keeps it over 9 Å from its images, with a dipole correction. The crystal's k-mesh is 2×2×1 for its energies, in a primitive cell of 10.0×10.9×18.1 Å, and repeats over at least 10.5 Å for its relaxation. PBE0's exact exchange is cut off at 7 Å in both phases. No larger or smaller molecule was tried in the vapour. Its vibrations weren't calculated, so it has no vapour pressure, and the crystal's stability is untested.", "known_errors": ["In a check against measurements, rev-vdW-DF2 met our marks for enthalpies and temperatures, but missed our mark for changes between like compounds. They're mostly halides, carbonyls, cyclopentadienyls and β-diketonates, with no amide or alkoxide. Some vibrations, single points and gases' shapes were redone after its first scores.", "On 69 measured crystals the enthalpy's mean error was 13% in rev-vdW-DF2, 13% in r²SCAN-D4, 19% in r²SCAN+rVV10 and 11% in PBE0-D4, with biases of +8%, +3%, +17% and +3%. Part of that is the measurements', as two of one compound differ by 13% on average, in the 39 that have several. In rev-vdW-DF2 the change between 92 like pairs was off by 14 kJ/mol (81% of its mean size), with the right sign in 40 of the 53 changes of 10 kJ/mol or more.", "On 29, the kelvins at which a measured pressure is reached were off by 8%, 12%, 8% and 12%, in that order of methods, and the pressures by a mean 1.0, 1.6, 1.0 and 1.7 powers of ten. For the 16 metal-organics, hypothetical packings included, log10 of the calculated pressure over the measured one averaged +1.2, +1.9, +0.1 and +2.4, and 9 M(acac)3's entropies of sublimation were 12 to 20% too high, which r²SCAN+rVV10's high enthalpies offset.", "Hypothetical packings were off by 24% in 25 enthalpies and 15% in 6 temperatures, in rev-vdW-DF2. The worst temperature, ZrBr4's, was off by -44%.", "A second DFT program, our DFT code, repeated 44 early crystals' static energies on the same structures. It differed by a mean 1.5% in r²SCAN+rVV10, but was always lower in rev-vdW-DF2: by 4 to 7% for compounds with carbon, and by up to 18% for halides.", "In small crystals, 680 eV (six tested) or finer grids (five) moved the static energies by 0.6% at most. Another 3 Å on the least vacuum and the mesh's least repeat (eleven) moved them by up to 0.3%, or 2% in SbI3. A larger cell for the vibrations moved six crystals' entropies by up to 1.6%, and their lowest optical modes by up to 7%, but in 39 whose first cell had forces of over 0.04 eV/Å it moved the entropy by up to 6%, and in 17 of those a low mode by 10 to 58%. ", "For a random 30 early molecules of over 35 atoms, a longer search of the gas's shapes, from another seed, gained at most 0.6 kJ/mol (0.3% of the static energy). "], "spin": {"net_unpaired_electrons": "0", "about": "No other spin of the crystal's own molecule was calculated. The 4f shell of Er is held in the core, and isn't counted."}, "sublimation": [{"change": "Er(C11H20NO2)3, crystal → Er(C11H20NO2)3, gas", "static_energy_kJ_per_mol": {"rev-vdW-DF2": 186.4, "r²SCAN-D4": 160.9, "r²SCAN+rVV10": 193.6, "PBE0-D4": 146.7, "range": "46.9 kJ/mol, 27% of their mean size"}, "enthalpy_at_298_K_kJ_per_mol_guessed_as_2RT_less": {"rev-vdW-DF2": 181.4, "r²SCAN-D4": 156.0, "r²SCAN+rVV10": 188.7, "PBE0-D4": 141.7, "range": "47.0 kJ/mol, 28% of their mean size"}}], "parts_of_the_first_static_energy_kJ_per_mol": {"parting_the_rigid_molecules_in_rev-vdW-DF2": 205.6, "their_relaxing_in_the_gas_in_rev-vdW-DF2": -19.2, "the_D4_term_of_r²SCAN-D4": 119.9, "the_D4_term_of_PBE0-D4": 186.8}, "in_rev-vdW-DF2": {"mean_bonds_Å": {"measured": {"Er–O": 2.266, "Er–N": 2.47}, "relaxed_crystal": {"Er–O": 2.261, "Er–N": 2.453}, "gas": {"Er–O": 2.274, "Er–N": 2.454}}, "crystal": {"density_g_per_cm3": 1.415, "short_contacts_between_molecules_Å": {"C···H": 2.71, "H···H": 2.22, "O···H": 2.59}, "space_group": "P-1", "hall_symbol": "-P 1", "cell_Å_and_degrees": [10.0, 10.854, 18.085, 103.401, 96.372, 107.278], "fractional_sites": "Er 0.1482 0.4343 0.2246; O 0.8725 0.5121 0.4263; O 0.2787 0.1056 0.3411; O 0.3427 0.5616 0.3098; O 0.9502 0.2671 0.1694; O 0.0460 0.5327 0.1523; O 0.2466 0.2616 0.1670; N 0.0652 0.5798 0.3171; N 0.1106 0.2819 0.3125; N 0.3153 0.5098 0.1445; C 0.2932 0.7408 0.3909; C 0.8690 0.1336 0.2520; C 0.2281 0.6779 0.1095; C 0.1405 0.6948 0.3687; C 0.9942 0.1839 0.3121; C 0.3331 0.6145 0.1165; C 0.3854 0.6764 0.3625; C 0.8515 0.1751 0.1856; C 0.0897 0.6318 0.1231; C 0.8096 0.4240 0.4698; C 0.3680 0.0333 0.3120; C 0.0697 0.7908 0.4084; C 0.9810 0.1179 0.3776; C 0.4670 0.6715 0.0863; C 0.1674 0.1204 0.1466; C 0.5968 0.8659 0.4581; C 0.6156 0.7674 0.3217; C 0.5984 0.6299 0.4169; C 0.6876 0.2195 0.0882; C 0.7348 0.0003 0.0610; C 0.5822 0.0514 0.1577; C 0.8297 0.5932 0.0796; C 0.0088 0.7704 0.0418; C 0.9853 0.8024 0.1819; C 0.8358 0.4470 0.3452; C 0.3400 0.2466 0.3508; C 0.9092 0.5420 0.3006; C 0.2339 0.3167 0.3749; C 0.4223 0.4433 0.1435; C 0.3460 0.2931 0.1167; C 0.5480 0.7368 0.3910; C 0.7127 0.1110 0.1241; C 0.9795 0.6997 0.1055; H 0.3400 0.8372 0.4348; H 0.7795 0.0554 0.2606; H 0.2560 0.7624 0.0847; H 0.8535 0.4758 0.5314; H 0.8361 0.3302 0.4550; H 0.6917 0.3973 0.4587; H 0.4761 0.0738 0.3493; H 0.3798 0.0384 0.2526; H 0.3183 0.9280 0.3113; H 0.0235 0.8333 0.3662; H 0.1480 0.8751 0.4536; H 0.9830 0.7390 0.4342; H 0.0646 0.0725 0.3848; H 0.8759 0.0402 0.3668; H 0.9927 0.1929 0.4330; H 0.5644 0.6947 0.1295; H 0.4674 0.7635 0.0709; H 0.4731 0.5992 0.0337; H 0.2425 0.0633 0.1451; H 0.0973 0.0890 0.0891; H 0.1035 0.1031 0.1909; H 0.5697 0.9481 0.4409; H 0.7138 0.8992 0.4768; H 0.5494 0.8504 0.5088; H 0.5838 0.6763 0.2726; H 0.7331 0.8051 0.3386; H 0.5817 0.8445 0.3021; H 0.5653 0.5362 0.3694; H 0.5520 0.6065 0.4667; H 0.7155 0.6651 0.4342; H 0.7786 0.2655 0.0634; H 0.6725 0.3008 0.1324; H 0.5907 0.1748 0.0424; H 0.8313 0.0414 0.0384; H 0.6426 0.9581 0.0122; H 0.7466 0.9178 0.0842; H 0.5691 0.1289 0.2051; H 0.5892 0.9674 0.1806; H 0.4847 0.0123 0.1123; H 0.7998 0.5456 0.1256; H 0.8247 0.5139 0.0277; H 0.7512 0.6414 0.0654; H 0.1133 0.8507 0.0575; H 0.0046 0.6991 0.9864; H 0.9272 0.8178 0.0323; H 0.0918 0.8798 0.2031; H 0.9608 0.7514 0.2272; H 0.9066 0.8536 0.1737; H 0.7181 0.4147 0.3249; H 0.8671 0.3559 0.3332; H 0.3699 0.2646 0.2960; H 0.4388 0.2888 0.3963; H 0.8713 0.4881 0.2383; H 0.8723 0.6298 0.3107; H 0.2038 0.2956 0.4287; H 0.2914 0.4253 0.3888; H 0.4848 0.4695 0.2030; H 0.4991 0.4693 0.1055; H 0.2862 0.2619 0.0563; H 0.4212 0.2370 0.1203"}, "gas": {"Er(C11H20NO2)3": {"search": "The learned potential OrbMol-v2 relaxed 40 shaken starts, with any groups turned, and no other isomer tried. DFT relaxed the shape that it has in the crystal's start, and the potential's lowest. They ended within 0.3 kJ/mol.", "ligand_atoms_at_bonding_distance": "Er has 3 N and 4 O", "dipole_D": 2.9, "structure_Å": "Er -0.067 -0.215 -0.249; O 1.310 3.241 2.672; O -2.589 -1.522 3.533; O 0.976 -1.847 0.796; O -1.534 1.323 -0.762; O 1.071 0.609 -1.938; O -2.141 -1.629 -0.135; N 1.776 0.912 0.840; N -1.137 0.482 1.909; N -0.114 -1.934 -1.974; C 2.880 -0.981 1.895; C -2.667 2.192 1.117; C 1.125 -0.880 -3.768; C 2.744 0.415 1.585; C -2.054 1.401 2.147; C 0.401 -1.964 -3.191; C 2.078 -2.024 1.459; C -2.398 2.138 -0.243; C 1.438 0.321 -3.141; C 0.538 4.153 3.438; C -3.223 -2.789 3.589; C 3.847 1.294 2.147; C -2.545 1.705 3.552; C 0.269 -3.191 -4.079; C -3.445 -1.129 0.204; C 1.277 -4.255 2.285; C 3.690 -3.683 2.590; C 2.794 -4.077 0.286; C -1.982 3.899 -1.934; C -3.776 2.181 -2.315; C -4.123 4.006 -0.633; C 1.501 2.722 -3.808; C 2.657 1.064 -5.282; C 3.585 1.555 -3.009; C 0.905 3.229 1.302; C -1.205 -1.640 3.188; C 1.824 2.335 0.485; C -0.587 -0.257 3.048; C -0.816 -3.103 -1.460; C -2.228 -2.709 -1.082; C 2.471 -3.496 1.680; C -3.088 3.065 -1.257; C 2.290 1.399 -3.832; H 3.756 -1.237 2.485; H -3.407 2.913 1.457; H 1.482 -1.034 -4.782; H 0.856 4.054 4.485; H -0.544 3.932 3.360; H 0.703 5.197 3.104; H -4.281 -2.617 3.830; H -2.772 -3.433 4.369; H -3.149 -3.318 2.617; H 4.515 1.648 1.343; H 4.460 0.729 2.861; H 3.430 2.176 2.650; H -3.325 2.476 3.529; H -1.726 2.071 4.194; H -2.951 0.799 4.026; H 0.752 -4.070 -3.621; H 0.745 -3.013 -5.051; H -0.785 -3.452 -4.260; H -4.076 -1.960 0.566; H -3.913 -0.666 -0.682; H -3.318 -0.387 0.996; H 1.052 -3.889 3.300; H 1.508 -5.330 2.354; H 0.377 -4.129 1.667; H 4.594 -3.222 2.165; H 3.893 -4.759 2.715; H 3.518 -3.256 3.591; H 3.659 -3.562 -0.161; H 1.938 -3.959 -0.394; H 3.034 -5.150 0.368; H -1.233 3.240 -2.394; H -1.474 4.545 -1.199; H -2.417 4.544 -2.716; H -3.053 1.486 -2.765; H -4.207 2.809 -3.112; H -4.594 1.594 -1.864; H -3.666 4.684 0.105; H -4.935 3.449 -0.138; H -4.577 4.628 -1.421; H 1.227 2.996 -2.780; H 0.573 2.636 -4.397; H 2.109 3.534 -4.239; H 1.761 0.938 -5.910; H 3.252 1.888 -5.709; H 3.263 0.147 -5.349; H 4.175 0.624 -3.030; H 3.355 1.791 -1.961; H 4.205 2.366 -3.427; H 0.963 4.258 0.885; H -0.146 2.893 1.225; H -1.106 -2.201 2.239; H -0.668 -2.205 3.979; H 1.487 2.418 -0.563; H 2.848 2.743 0.521; H -0.689 0.281 4.004; H 0.493 -0.400 2.880; H -0.296 -3.449 -0.547; H -0.871 -3.955 -2.156; H -2.791 -2.362 -1.971; H -2.774 -3.554 -0.619"}}}, "run_times": ["r²SCAN single point on a molecule, to choose its spin, in VASP (103 atoms): 141 s on 32 vCPUs (AMD EPYC).", "rev-vdW-DF2 relaxation of a crystal and its cell in VASP (206 atoms): 2,816 s on 32 vCPUs (Intel Xeon).", "single points on a crystal, up to r²SCAN+rVV10, in VASP (206 atoms): 2,057 s on 32 vCPUs (AMD EPYC).", "single points on a crystal, up to PBE0, in VASP (206 atoms): 5,408 s on 32 vCPUs (Intel Xeon).", "rev-vdW-DF2 single point on a molecule in its crystal's shape, in VASP (103 atoms): 296 s on 32 vCPUs (AMD EPYC).", "a search of a molecule's shapes, with the learned potential OrbMol-v2 (103 atoms): 886 s on 8 vCPUs (AMD EPYC).", "rev-vdW-DF2 relaxation of a molecule in VASP, 2 runs (103 atoms): 2,376 to 2,974 s each on 32 vCPUs (AMD EPYC, Intel Xeon).", "single points on a molecule, up to r²SCAN+rVV10, in VASP (103 atoms): 1,206 s on 32 vCPUs (AMD EPYC).", "single points on a molecule, up to PBE0, in VASP (103 atoms): 3,015 s on 32 vCPUs (AMD EPYC)."]}